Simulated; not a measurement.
{"formula": "ScInTe3", "space_group": "Cmc2_1", "property": "point defect", "of": {"defect": "interstitial Te"}, "method": {"name": "r²SCAN+rVV10 supercell at one k-point, searched from several starting structures in PBEsol, corrected for its size, and set against HSE06's band edges", "program": "VASP 6.6.1, with our DFT code for the band edges and the permittivity, and pydefect 0.10.1 for the correction", "known_error": "This sort of defect wasn't checked systematically, but donors' levels deeper than 0.1 eV were 0.4 eV from measured ones on average, and anion vacancies' 0.6 eV; formation energies were 0.5 eV off for Schottky and Frenkel pairs, nearly all in halides, and a like calculation of neutral oxygen vacancies was 0.8 eV off."}, "notes": ["Charges from +4 to −2 were calculated, in a supercell of 50 atoms whose images lie 11.1 Å apart. There, at one mean-value k-point, away from Γ, VASP relaxed 26 defect structures with PBEsol, and then, with r²SCAN+rVV10, the best at each charge that the defect held. A relaxation stops, often at its first step in the second functional, once it is predicted to gain under 4 meV more in the first or 8 meV in the second, and that gain is counted. One that runs out of steps may have up to 50 meV left. The size correction (after Kumagai and Oba) uses a static permittivity of 9.3 to 18.2 by axis.", "The remaining notes are on the crystal's structure and ground state.", "Without spin–orbit coupling, a narrow gap in r²SCAN+rVV10 of a compound of Sb, Te, Hg or Tl can be too wide as well as too narrow.", "With spin–orbit coupling a gap in r²SCAN+rVV10 is usually too narrow, so it needn't be nearer the real one than the gap without."], "structure": {"cell": {"a": 4.281, "b": 21.829, "c": 7.065}, "sites": [["Sc", "4a", 0, 0.1675, 0], ["In", "4a", 0, 0.3809, 0.0804], ["Te", "4a", 0, 0.0582, 0.7542], ["Te", "4a", 0, 0.2683, 0.2816], ["Te", "4a", 0, 0.3964, 0.695]], "relaxed_in": "r²SCAN+rVV10", "starting_structure": "a calculated one from the Alexandria database"}, "values": {"host_band_gap_eV": 1.16, "stable_charges": [1, 0, -2], "further_charges_may_be_stable": true, "transition_levels": [{"charges": "+1/0", "above_valence_band_eV": 0.14, "below_conduction_band_eV": 1.02}, {"charges": "0/-2", "above_valence_band_eV": 1.01, "below_conduction_band_eV": 0.15}], "formation_energy_with_fermi_level_at_valence_band_top_eV": {"+4": 2.08, "+3": 1.92, "+2": 1.66, "+1": 1.63, "0": 1.77, "-1": 2.78, "-2": 3.8}, "formation_energy_with_fermi_level_in_mid_gap_eV": 1.77, "growth_for_these_energies": {"favours_the_defect": "most", "chemical_potentials_from_elements_at_0_K_eV": {"Te": -0.01}, "in_equilibrium_with": ["the phases into which the crystal would decompose, in its place", "solid In₂Te₃ from our own calculations", "solid In₂Te₅ from the Materials Project"]}, "opposite_growth": {"chemical_potentials_from_elements_at_0_K_eV": {"Te": -0.28}, "in_equilibrium_with": ["the phases into which the crystal would decompose, in its place", "solid In₂Te₃ from our own calculations", "solid In₇Te₁₀ from the Materials Project"], "adds_to_formation_energy_eV": 0.26}, "unpaired_electrons": {"+1": 1, "0": 0, "-2": 0}}, "ground_state": {"method": "r²SCAN+rVV10", "program": "our DFT code", "energy_above_hull_meV_per_atom": 18, "magnetic_order": "none"}, "notes_on_the_results": {"notes": ["Aligned by the mean electrostatic potential, HSE06's valence-band top lies 0.19 eV below r²SCAN+rVV10's, and its conduction-band bottom 0.23 eV above r²SCAN+rVV10's, whose gap is 0.74 eV with the supercell's settings. These values leave out spin–orbit coupling, which narrows the ground state's gap by 0.27 eV. Unless it is said below, a deep level stays put while those edges move, so its depth changes by that edge's shift.", "The level (0/−2) takes more than one electron at once, but there the charge −1 lies 0.00 eV higher, so near that a negative U isn't shown.", "At a charge of −2, it has 2 In at 2.90 to 3.12 Å, 3 Sc at 2.95 to 3.08 Å and 3 Te at 3.12 to 3.28 Å, and 2 Te atoms have moved 0.8 Å away from it. At a charge of 0, it has 2 Te at 2.75 to 2.96 Å and 1 Sc at 2.77 Å, and one Te atom has moved 1.2 Å away from it. At a charge of +1, with one unpaired electron and 40% of the atoms' spin on one Te, it has 3 Te at 2.76 to 3.26 Å and 1 Sc at 2.87 Å, and one Te atom has moved 1.2 Å away from it.", "At a charge of +2 it or the atoms near it can rearrange, but the best such structure that was found misses being stable by 0.03 eV where it comes nearest: it has 6 Te at 2.91 to 3.50 Å and 1 In at 3.32 Å.", "These energies put the crystal 18 meV per atom above its competing phases of other formulas, which is within the functional's error, so it is taken as level with them, which narrows the chemical potentials' range or fixes them. From its element at 0 K, whatever else that would form, it costs 0.01 eV less.", "At a charge of −2 at least one starting structure didn't settle, or rearranged the whole cell, and is left out. That near the conduction-band bottom, and at so high a charge, (0/−2) may not lie in the gap at all, given the error of the correction for the cell's size. Not every starting structure settled in the search for a distortion that traps a hole at a charge of −2, so a lower state at a charge of −1 may have been missed.", "At a charge of +4 and +3, where it isn't stable, the last carriers may be the band's own, which only so small a cell holds near the defect. The size correction reaches 2.3 eV, so the energy at a charge of +4 is less sure. The level (+1/0) lies inside r²SCAN's own valence band, and would leave the gap if it moved with that edge to HSE06's. The level (0/−2) lies inside r²SCAN's own conduction band, and would leave the gap if it moved with that edge to HSE06's. Each charge's spin was chosen at a k-point that splits degenerate levels, and in PBEsol unless another came close there, so a higher one may be the true one. Only its likeliest places were calculated, so a lower one may have been missed. Only the nearest neighbours are listed, so longer bonds may be left out."]}, "run_times": {"this_property": ["Our DFT code, r²SCAN single point, 2 runs (10 atoms): 9 s (36 k-points) and 17 s (120 k-points) on 4 vCPUs (AMD EPYC 9R45).", "Our DFT code, r²SCAN single point with band energies (10 atoms, 60 k-points, bands at 103 k-points): 14 s on 16 vCPUs (AMD EPYC).", "Our DFT code, r²SCAN single point with band energies, 2 runs (10 atoms): 17 s (60 k-points, bands at 16 k-points) and 19 s (80 k-points, bands at 4 k-points) on 4 vCPUs.", "Our DFT code, HSE06 single point (10 atoms, 80 k-points): 1.8 min on 32 vCPUs (AMD EPYC).", "Our DFT code, r²SCAN DFPT Γ-point phonons, permittivity and Born charges with their ground state (10 atoms, 60 k-points, 240-point k-mesh for the density and further k-points of its own for the field's response): 16 min on 4 vCPUs (Intel Xeon Platinum 8488C).", "pydefect, finite-size charge corrections, 26 runs: 2 to 3 s each on 4 vCPUs, summing to 58 s.", "Its runs, timed or not, include those on the perfect crystal, and any on an element, but not those behind its hull of competing phases."]}}